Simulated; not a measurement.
{"formula": "Cu2ZnGeS4", "space_group": "I-4", "property": "the band gap in LAK, TASK, mTASK or HLE17, semilocal stand-ins for a hybrid", "method": {"name": "a meta-GGA made for gaps, starting from the crystal as relaxed in r²SCAN", "program": "VASP 6.6.1", "settings": {"functional": "HLE17"}, "run_in": "HLE17", "in_general": "Each meta-GGA is self-consistent on the ground state's structure and magnetic order, without spin–orbit coupling. Against measured gaps, our mean signed errors for s–p semiconductors and for insulators over 4.5 eV were: TASK +0.1 and −0.5 eV, mTASK +0.4 and +0.5, LAK −0.2 and −2.4, HLE17 −0.3 and −1.7, and r²SCAN −0.6 and −2.5. All were low for oxides with empty d shells, and TASK averaged −0.7 in oxides and fluorides. VASP gives the levels, and our own scripts find the band edges. Any check in GPAW calls Libxc through a wrapper of our own for LAK and HLE17, and makes some of its PAW files afresh.", "caveats": ["HLE17's authors scaled its exchange and correlation empirically, partly to match semiconductors' measured band gaps, and this crystal may have been among those used."]}, "values": {"band_gap_in_HLE17_in_eV": 1.15, "excess_of_the_least_direct_gap_over_the_band_gap_in_HLE17_in_eV": 0}, "structure": {"cell": {"a": 5.308, "c": 10.526}, "sites": [["Cu", "2a", 0, 0, 0], ["Cu", "2c", 0, 0.5, 0.25], ["Zn", "2b", 0, 0, 0.5], ["Ge", "2d", 0, 0.5, 0.75], ["S", "8g", 0.2423, 0.2501, 0.8729]], "relaxed_in": "r²SCAN", "starting_structure": "a calculated one from the Materials Cloud three-dimensional crystals database, as copied in the data set Massive Atomic Diversity"}, "notes_on_the_results": {"notes": ["Band gap in HLE17, by VASP, on the structure that r²SCAN gave: 1.15 eV, direct, at Γ.", "Band gap in r²SCAN itself, by our DFT code in the ground state: 1.02 eV, direct, at Γ."]}, "run_times": {"this_calculation": ["VASP, HLE17 ground state and band-edge search (8 atoms, 75 k-points): 2.6 min on 16 vCPUs (AMD EPYC)."]}}